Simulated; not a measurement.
{"formula": "Cu2ZnSnS4", "space_group": "P-42c", "property": "electric field gradients and quadrupole couplings", "method": {"name": "r²SCAN", "program": "dft", "known_error": "In our tests on 74 crystals, 83 quadrupole couplings of various elements lay typically 10% from the measured ones, and within 25% four times in five, though small ones can be far off."}, "notes": ["The gradients are for atoms at rest. Vzz is the tensor's principal value of largest size. A coupling is the size of eQVzz/h, for the isotope's tabulated quadrupole moment Q (Stone, IAEA, INDC(NDS)-0833, 2021). A site's number counts its element's sites in the structure's order.", "Spin–orbit coupling is left out, which can move the gradients at and beside Sn. In our tests it moved some heavy elements' by next to nothing, and Bi's in Bi₂Se₃ by over half.", "The remaining notes are on the crystal's structure and ground state.", "r²SCAN puts Cu's and Ag's filled d levels too high, so such a compound's gap is typically 0.6 to 1.1 eV too narrow, and can close."], "structure": {"cell": {"a": 5.414, "c": 10.822}, "sites": [["Cu", "2b", 0.5, 0, 0.25], ["Cu", "2e", 0, 0, 0], ["Zn", "2f", 0.5, 0.5, 0], ["Sn", "2d", 0, 0.5, 0.25], ["S", "8n", 0.235, 0.2571, 0.6209]], "relaxed_in": "r²SCAN", "starting_structure": "a calculated one from the Open Quantum Materials Database"}, "values": {"sites": {"Cu1": {"Vzz_1e21_V_per_m2": 1.4, "asymmetry": 0.43, "Vzz_axis": "along c", "isotope": "63Cu", "quadrupole_coupling_size_MHz": 7.46, "highest_NQR_line_MHz": 3.84}, "Cu2": {"Vzz_1e21_V_per_m2": -0.51, "asymmetry": 0.0, "Vzz_axis": "along c", "isotope": "63Cu", "quadrupole_coupling_size_MHz": 2.7, "highest_NQR_line_MHz": 1.35}, "Zn": {"Vzz_1e21_V_per_m2": -0.16, "asymmetry": 0.0, "isotope": "67Zn", "quadrupole_coupling_size_MHz": 0.472, "highest_NQR_line_MHz": 0.142}, "Sn": {"Vzz_1e21_V_per_m2": 1.56, "asymmetry": 0.14}, "S": {"Vzz_1e21_V_per_m2": 10.6, "asymmetry": 0.33, "isotope": "33S", "quadrupole_coupling_size_MHz": 17.8, "highest_NQR_line_MHz": 9.07}}}, "ground_state": {"method": "r²SCAN", "program": "dft", "energy_above_hull_meV_per_atom": 3, "magnetic_order": "none"}, "notes_on_the_results": {"notes": ["By Löwdin's projections, Cu1's d orbitals hold 9.80 electrons, and dxy + dx²−y² − (dxz + dyz)/2 − dz² is +0.03, with z along the axis of Vzz; Cu2's d orbitals hold 9.80 electrons, and dxy + dx²−y² − (dxz + dyz)/2 − dz² is −0.02, with z along the axis of Vzz. These counts move charge from anions to cations, so they compare only between sites with like neighbours, and to about 0.03 electron. A positive imbalance makes Vzz more positive, but uneven p orbitals, which aren't counted, often outweigh it."]}, "run_times": {"this_property": ["r²SCAN single point with electric field gradients (16 atoms, 128 k-points): 36 s on 4 vCPUs (AMD EPYC).", "r²SCAN single point (16 atoms, 128 k-points): 49 s on 4 vCPUs (AMD EPYC).", "Together these used 5.7 vCPU-minutes."]}}